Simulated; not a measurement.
{"formula": "MgWO3(TeO3)", "space_group": "R3", "property": "spin–orbit splittings at the band edges", "method": {"name": "r²SCAN with spin–orbit coupling", "program": "dft", "known_error": "In our tests on 11 semiconductors with no atom heavier than tellurium, r²SCAN's split-off energies were typically 5% under the measured ones (in Carrier and Wei, arXiv:cond-mat/0403409), while its gaps are usually too narrow, and its spin splittings have had only one test against measurement (Sakano et al., arXiv:1205.3005)."}, "notes": ["The bands, and so the gap, were made self-consistent with spin–orbit coupling, with no atom moved.", "Coordinates of k are in the reciprocal axes of the conventional cell.", "The remaining notes are on the crystal's structure and ground state.", "In a wide-gap oxide of Ti, V, Nb, Ta, Mo or W, the gap in r²SCAN+rVV10 is typically 0 to 15% below the measured edge of absorption, by our tests."], "caution": "The crystal's structure or ground state is in some doubt; see the notes after the results.", "values": {"r²SCAN_gap_without_the_coupling_eV": 3.52, "r²SCAN_gap_with_the_coupling_eV": 3.45, "valence_top_at": "near k = (0.29, −0.23, 1.33)", "conduction_bottom_at": "near k = (0.02, 0, 0.02)", "valence_spin_splitting_meV": 8, "conduction_spin_splitting_meV": 14, "conduction_spin_splitting_coefficient_α_eV_Å": 0.23}, "structure": {"cell": {"a": 5.171, "c": 16.137}, "sites": [["Mg", "3a", 0, 0, 0], ["W", "3a", 0, 0, 0.3065], ["Te", "3a", 0, 0, 0.7838], ["O", "9b", 0.003, 0.3542, 0.0609], ["O", "9b", 0.05, 0.7098, 0.9253]], "relaxed_in": "r²SCAN+rVV10", "starting_structure": "a calculated one from the Materials Project"}, "ground_state": {"method": "r²SCAN+rVV10", "program": "dft", "energy_above_hull_meV_per_atom": 114, "magnetic_order": "none"}, "notes_on_the_results": {"notes": ["Without the coupling, neither edge is a threefold level that lies clear of the other bands, so no split-off energy is given.", "Spins at the valence edge: the band's two branches lie 7.9 meV apart. The edge is a valley away from the k-points at which time reversal makes them meet, so it has no linear coefficient. Of such points the band comes nearest to the edge at the zone-boundary point k = (0, 0.5, 1), 71 meV lower, near which its branches part by 2αk, with α of 0.05 eV Å roughly along [2 3 1], under 0.05 roughly along [3 −3 1], and next to nothing at right angles to both.", "Spins at the conduction edge: the band's two branches lie 14 meV apart. The edge lies 0.030 Å⁻¹ from Γ, where time reversal makes them meet, and 2.5 meV lower than the band there. Near Γ they part by 2αk, with a linear coefficient α of 0.23 eV Å across [0 0 1] and 0.11 along it. The spins point towards the point or away from it, in a radial pattern. Their component along any one axis makes up at most 46% of their squared length, with each direction of k weighted by its splitting squared. Rashba's pattern makes up 15% of the spins' squared length, with the same weights.", "The remaining notes are on the crystal's structure and ground state.", "Learned potentials relaxed some other structures of this formula and put them higher, and DFT didn't calculate them, so one may still be lower."]}, "run_times": {"this_property": ["r²SCAN single point, 2 runs (9 atoms): 6 s (81 k-points) and 11 s (7×7×7 k-mesh) on 4 vCPUs (AMD EPYC).", "r²SCAN single point with band energies, 3 runs (9 atoms, 81 k-points): from 9 s (bands at 48 k-points) to 16 s (bands at 91 k-points) on 4 vCPUs (AMD EPYC), summing to 39 s.", "r²SCAN+SOC single point with band energies (9 atoms, 81 k-points, with a search for the band edges over many further k-points): 14 s on 16 vCPUs (AMD EPYC).", "Together these used 7.5 vCPU-minutes."]}}